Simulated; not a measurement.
{"material": "GaN with Zn on 8.33% of the cation sites and Ti on 8.33% of the cation sites, as a (0001) film at -2% biaxial strain", "series": ["GaN with 4 X on cation sites and 4 Ti on cation sites, in a cell of 48 formula units, as a film at -2% strain: the element X changes", "GaN with 4 Zn on cation sites and 4 Ti on cation sites, in a cell of 48 formula units, as a film: the strain changes", "GaN with 4 Zn on cation sites and 4 X on cation sites, in a cell of 48 formula units, as a film at -2% strain: the element X changes", "GaN with n Zn on cation sites and n Ti on cation sites, in a cell of 48 formula units, as a film at -2% strain: the number n changes"], "method": "Plane-wave PAW DFT in our DFT code, with static nuclei, in a neutral periodic cell of 48 formula units, Ga40Zn4Ti4N48. Structures were searched with the learned potential PET-MAD, which also proposed the steps, and relaxed on r²SCAN+rVV10's forces at the k-point (¼, ¼, ¼). Values in r²SCAN, PBEsol and LDA are each relaxed again in that functional, on its own lattice, and HSE06's are single points on the r²SCAN+rVV10 structures. Energies, gaps and charges are taken on four k-points that include Γ, after a search for lower electronic states, which also tries spin in the main method, and in the others if the gap is narrow. A gap is between the last filled and the first empty level there, a defect's included. The smooth cutoff is centred at 570 eV, or 510 eV in HSE06. The film is a bulk cell with no surfaces, whose plane is held at this strain from the same composition's stress-free wurtzite phase (positive is tensile). Its height is free. The cations are in one fixed quasi-random arrangement. Coordinations are Hoppe's effective ones, with their weighted bond lengths. The dopants' and vacancies' sites aren't searched again in the reversed state, so it can differ in energy. Uniform reversal is a climbing elastic band on which the columns of atoms along c are held in step. The atoms are otherwise free. A barrier is its top over the starting state. That top wasn't tested for a second unstable direction, so a lower way may lie beside it. The polarisation is half the charge that a reversal moves along c, by Berry phases. Those phases, and the images' and the reversed state's energies, are at (¼, ¼, ¼). The steepest slope is the field along c at which the band's own path would run downhill throughout. Nothing is relaxed in a field, so it only estimates the intrinsic coercive field. Real films switch by nuclei and moving walls, at lower fields. The free path holds no atoms, and its barrier depends on the cell's size. It was searched with PET-MAD, on which its way between the saddles rests. The other methods have only the saddle that is highest in the main one.", "known_errors": ["The checks against measurements give mean differences, for r²SCAN+rVV10 unless another method is named. Our marks were set beforehand. A value's is in brackets, and changes between compositions or stresses have to be within 50% of their size, with 80% going the right way.", "The polarisation, against the remanent one of AlScN, AlBN, AlYN, AlGdN, GaScN and ZnMgO films: 7% off on 15 values (mark 10%); the changes are 37% off; 6 of 6 go the right way. This met our marks.", "The steepest slope of a uniform reversal's energy against its polarisation, in stress-free cells, against alloy films' coercive fields: 4.0 times as large on 9 values (mark 50%). This missed our marks. In clamped AlScN it's 6 times. Films switch by nuclei and moving walls.", "That slope's relative changes, against those of coercive fields: the changes are 39% off; 12 of 14 go the right way. This met our marks.", "Barriers have no measured values. Other dopants weren't checked, nor the effects of vacancies.", "VASP's r²SCAN+rVV10 differs by 1% on 6 barriers (of 228 meV per formula unit on average).", "In undoped crystals, on 24 barriers (of 409 meV per formula unit on average), the differences from the RPA are 3% for r²SCAN+rVV10, 4% for r²SCAN, 8% for PBEsol, 4% for LDA and 2% for HSE06.", "The free path is searched twice, the second time harder, and the lower sound one is kept. ", "Our DFT code warns that the Berry phases' mesh is coarse, but 2×2×4 k-points changed 7 polarisations by 0.2% at most.", "Another quasi-random arrangement of the dopants changed 12 uniform barriers by 4% on average, and 19 meV per formula unit at most."], "starting_state": {"r²SCAN+rVV10": {"a_A": 3.132, "c_A": 5.235, "c_over_a": 1.672, "mean_u": 0.3722, "least_and_most_buckling_of_a_column_A": [0.64, 0.7], "volume_per_cation_site_A3": 22.23, "by_element": {"Ga": {"coordination": 4.0, "bond_A": 1.925, "bader_charge_e": 1.67}, "Zn": {"coordination": 4.0, "bond_A": 1.999, "bader_charge_e": 1.12}, "Ti": {"coordination": 4.0, "bond_A": 1.912, "bader_charge_e": 2.04}, "N": {"coordination": 4.0, "bond_A": 1.93, "bader_charge_e": -1.66}}, "mean_stress_in_the_plane_GPa": -8.9}, "gap_eV": {"r²SCAN+rVV10": 1.75, "HSE06": 2.65}}, "uniform_reversal": {"by the layered hexagonal structure": {"motion": "Each buckled layer flattens, and buckles the other way.", "barrier_meV_per_formula_unit": {"r²SCAN+rVV10": 579.0, "r²SCAN": 566.7, "PBEsol": 547.9, "LDA": 577.3, "HSE06": 578.3}, "polarisation_uC_per_cm2": {"r²SCAN+rVV10": 140.4, "r²SCAN": 139.6, "PBEsol": 140.1, "LDA": 143.2}, "steepest_slope_as_a_field_there_and_back_MV_per_cm": {"r²SCAN+rVV10": [45.7, 44.7], "r²SCAN": [44.8, 43.8], "PBEsol": [43.4, 42.2], "LDA": [46.2, 44.9]}, "reversed_state's_energy_meV_per_formula_unit": {"r²SCAN+rVV10": 2.3, "r²SCAN": 2.2, "PBEsol": 2.0, "LDA": 2.0}, "r²SCAN+rVV10": {"anions'_mean_travel_against_the_cations_A": 1.336, "effective_charge_of_an_anion_over_that_travel_e": -2.92, "images": {"charge_switched_uC_per_cm2": [0.0, 1.8, 9.9, 30.3, 58.9, 97.6, 139.8, 184.6, 225.6, 254.1, 271.8, 279.0, 280.9], "energy_meV_per_formula_unit": [0.0, 3.1, 25.5, 125.7, 305.7, 500.6, 579.0, 492.9, 282.1, 108.8, 27.6, 6.3, 2.3], "largest_force_left_eV_per_A": 0.07}}, "top": {"r²SCAN+rVV10": {"a_A": 3.132, "c_A": 5.154, "c_over_a": 1.646, "mean_u": 0.4997, "least_and_most_buckling_of_a_column_A": [0.0, 0.01], "volume_per_cation_site_A3": 21.89, "by_element": {"Ga": {"coordination": 3.0, "bond_A": 1.82, "bader_charge_e": 1.69}, "Zn": {"coordination": 3.0, "bond_A": 1.863, "bader_charge_e": 1.1}, "Ti": {"coordination": 3.5, "bond_A": 1.867, "bader_charge_e": 2.06}, "N": {"coordination": 3.1, "bond_A": 1.828, "bader_charge_e": -1.67}}, "mean_stress_in_the_plane_GPa": -30.5}, "gap_eV": {"r²SCAN+rVV10": 2.15, "HSE06": 2.96}}}}, "lowest_free_path_found": {"search": "PET-MAD relaxed 10 paths, towards 1 reversed state. The one that was kept, by its r²SCAN+rVV10 top, began as the route by the layered hexagonal structure, taken by single columns. It has 20 high summits in PET-MAD, of which r²SCAN+rVV10 refined 1.", "barrier_meV_per_formula_unit": {"r²SCAN+rVV10": 116.3, "r²SCAN": 109.3, "PBEsol": 108.4, "LDA": 116.3, "HSE06": 106.1}, "r²SCAN+rVV10": {"barrier_eV_per_cell": 5.58, "barrier_over_the_lowest_uniform_one": 0.2, "columns_at_the_top": {"under a fifth of the way": 13, "on their way": 1, "over four fifths of the way": 10}}, "top": {"r²SCAN+rVV10": {"a_A": 3.132, "c_A": 5.35, "c_over_a": 1.708, "mean_u": 0.4808, "least_and_most_buckling_of_a_column_A": [-0.77, 0.74], "volume_per_cation_site_A3": 22.72, "by_element": {"Ga": {"coordination": 3.9, "bond_A": 1.917, "bader_charge_e": 1.68}, "Zn": {"coordination": 3.8, "bond_A": 1.987, "bader_charge_e": 1.12}, "Ti": {"coordination": 4.0, "bond_A": 1.909, "bader_charge_e": 2.04}, "N": {"coordination": 3.9, "bond_A": 1.921, "bader_charge_e": -1.66}}, "mean_stress_in_the_plane_GPa": -10.4}, "gap_eV": {"r²SCAN+rVV10": 1.95, "HSE06": 2.92}}}, "changes": {"from": "GaN with Zn on 8.33% of the cation sites and Ti on 8.33% of the cation sites, as a (0001) film at 0% biaxial strain", "the barrier to uniform reversal by the layered hexagonal structure, in meV per formula unit": {"r²SCAN+rVV10": 112.5, "r²SCAN": 103.6, "PBEsol": 106.8, "LDA": 115.0, "HSE06": 106.5, "methods_agree_on_the_sign": "yes"}, "the barrier on the lowest free path found, in meV per formula unit": {"r²SCAN+rVV10": 10.5, "r²SCAN": 9.4, "PBEsol": 9.8, "LDA": 10.7, "HSE06": 8.7, "methods_agree_on_the_sign": "yes"}, "the polarisation that reverses by the layered hexagonal structure, in μC/cm²": {"r²SCAN+rVV10": 8.6, "r²SCAN": 8.4, "PBEsol": 8.5, "LDA": 8.9, "methods_agree_on_the_sign": "yes"}}, "r²SCAN+rVV10_structure_at_the_top_by_the_layered_hexagonal_structure": {"cell_A": [[9.395, 0.0, 0.0], [0.0, 10.849, 0.0], [0.0, 0.0, 10.309]], "fractional_positions": {"Ga": "0.0068 0.9995 0.9624; 0.1713 0.2475 0.9678; 0.0017 0.1630 0.2146; 0.1680 0.4133 0.2202; 0.9931 0.9982 0.4774; 0.1625 0.2482 0.4691; 0.9999 0.1674 0.7216; 0.1675 0.4150 0.7097; 0.0018 0.4982 0.9672; 0.1729 0.7524 0.9463; 0.0043 0.6703 0.2007; 0.1663 0.9187 0.2493; 0.9956 0.5010 0.4642; 0.1662 0.7467 0.4945; 0.9994 0.6661 0.7321; 0.1683 0.9211 0.6980; 0.3315 0.0003 0.9872; 0.4932 0.2510 0.9404; 0.3367 0.1667 0.2487; 0.4954 0.4113 0.2068; 0.5054 0.2520 0.4951; 0.3322 0.1609 0.6945; 0.3330 0.5026 0.9528; 0.4969 0.7498 0.9588; 0.5003 0.9214 0.2224; 0.5040 0.7513 0.4816; 0.5001 0.9217 0.7200; 0.8349 0.2524 0.9651; 0.6612 0.1642 0.1903; 0.6684 0.0012 0.4645; 0.8303 0.2479 0.4660; 0.6671 0.1626 0.7407; 0.8345 0.4161 0.7165; 0.6660 0.5009 0.9523; 0.8322 0.7491 0.9679; 0.8329 0.9218 0.1919; 0.6688 0.4990 0.4772; 0.8345 0.7512 0.4674; 0.6698 0.6699 0.7169; 0.8307 0.9194 0.7445", "Zn": "0.3366 0.9987 0.4616; 0.4966 0.4185 0.7257; 0.3354 0.6658 0.7184; 0.6605 0.0000 0.9700", "Ti": "0.3315 0.6666 0.2264; 0.3349 0.5000 0.4746; 0.8332 0.4144 0.2122; 0.6672 0.6672 0.2168", "N": "0.0008 0.9981 0.2180; 0.1664 0.2483 0.2314; 0.9960 0.1650 0.4661; 0.1615 0.4171 0.4648; 0.9990 0.0009 0.7217; 0.1664 0.2490 0.7053; 0.0016 0.1681 0.9700; 0.1699 0.4157 0.9645; 0.0037 0.5018 0.2075; 0.1673 0.7524 0.2271; 0.9989 0.6655 0.4662; 0.1621 0.9148 0.4758; 0.9999 0.4986 0.7240; 0.1642 0.7518 0.7138; 0.0041 0.6664 0.9661; 0.1678 0.9139 0.9716; 0.3294 0.0022 0.2115; 0.4996 0.2476 0.2160; 0.3352 0.1719 0.4734; 0.5035 0.4167 0.4555; 0.3326 0.9989 0.7374; 0.4990 0.2466 0.7196; 0.3338 0.1662 0.9698; 0.4978 0.4188 0.9754; 0.3326 0.4962 0.2477; 0.5005 0.7515 0.2199; 0.3350 0.6709 0.4421; 0.5048 0.9132 0.4523; 0.3297 0.5000 0.6784; 0.5048 0.7526 0.7210; 0.3313 0.6639 0.0001; 0.4956 0.9118 0.9897; 0.6703 0.0024 0.2330; 0.8326 0.2465 0.2037; 0.6667 0.1679 0.4724; 0.8323 0.4150 0.4347; 0.6683 0.9996 0.7010; 0.8329 0.2522 0.7278; 0.6652 0.1727 0.9579; 0.8316 0.4202 0.9940; 0.6629 0.4973 0.2144; 0.8359 0.7525 0.2033; 0.6685 0.6643 0.4399; 0.8315 0.9135 0.4714; 0.6712 0.5034 0.7157; 0.8341 0.7509 0.7321; 0.6636 0.6652 0.9936; 0.8365 0.9173 0.9646"}}, "run_times": ["one route's r²SCAN+rVV10 relaxations and elastic bands in our DFT code, with starts and steps from PET-MAD (96 atoms): 1,137 s on 8 vCPUs (AMD EPYC 9755).", "a search for paths with PET-MAD, and its r²SCAN+rVV10 saddles in our DFT code, 2 runs (96 atoms): 2,809 to 6,368 s each on 16 vCPUs (AMD EPYC 9755).", "r²SCAN+rVV10 single points in our DFT code, with a search for lower electronic states and Bader charges (96 atoms): 746 s on 8 vCPUs (AMD EPYC 9755).", "the phases, bands and saddle relaxed again in r²SCAN, in our DFT code, with steps from PET-MAD (96 atoms): 859 s on 8 vCPUs (AMD EPYC 9755).", "r²SCAN single points in our DFT code, with a search for lower electronic states (96 atoms): 383 s on 8 vCPUs (AMD EPYC 9755).", "the phases, bands and saddle relaxed again in PBEsol, in our DFT code, with steps from PET-MAD (96 atoms): 370 s on 8 vCPUs (AMD EPYC 9755).", "PBEsol single points in our DFT code, with a search for lower electronic states (96 atoms): 76 s on 8 vCPUs (AMD EPYC 9755).", "the phases, bands and saddle relaxed again in LDA, in our DFT code, with steps from PET-MAD (96 atoms): 593 s on 8 vCPUs (AMD EPYC 9755).", "LDA single points in our DFT code, with a search for lower electronic states (96 atoms): 98 s on 8 vCPUs (AMD EPYC 9755).", "HSE06 single points in our DFT code, with a search for lower electronic states (96 atoms): 32 s on one H100.", "r²SCAN+rVV10 single points in our DFT code, with a search for lower electronic states and Berry phases (96 atoms): 650 s on 8 vCPUs (AMD EPYC 9755).", "r²SCAN single points in our DFT code, with a search for lower electronic states and Berry phases (96 atoms): 737 s on 8 vCPUs (AMD EPYC 9755).", "PBEsol single points in our DFT code, with a search for lower electronic states and Berry phases (96 atoms): 173 s on 8 vCPUs (AMD EPYC 9755).", "LDA single points in our DFT code, with a search for lower electronic states and Berry phases (96 atoms): 165 s on 8 vCPUs (AMD EPYC 9755)."]}